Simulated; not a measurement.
{"formula": "C6H4CsNO3", "space_group": "P2_1/c", "property": "point defect", "of": {"defect": "H vacancy", "site": ["H", "4e", 0.4294, 0.1172, 0.6975]}, "method": {"name": "HSE06 supercell at one k-point, with the atoms held where r²SCAN+rVV10 left them after a search in PBEsol, and corrected for its size", "program": "VASP 6.6.1, with our DFT code for the band gap and the permittivities, and pydefect 0.10.1 for the correction"}, "notes": ["Only the nearest neighbours are listed, so longer bonds may be left out.", "The remaining notes are on the crystal's structure and ground state.", "The gap in r²SCAN+rVV10 is typically 20 to 30% too narrow, by our tests."], "caution": "Some of these results are doubtful; see the notes after them.", "values": {"host_band_gap_eV": 3.77, "stable_charges": [1, 0, -1], "transition_levels": [{"charges": "+1/0", "above_valence_band_eV": 1.28, "below_conduction_band_eV": 2.5}, {"charges": "0/-1", "above_valence_band_eV": 2.93, "below_conduction_band_eV": 0.85}]}, "structure": {"cell": {"a": 8.124, "b": 7.637, "c": 11.691, "beta": 91.81}, "sites": [["Cs", "4e", 0.0095, 0.1448, 0.1293], ["C", "4e", 0.2112, 0.6348, 0.1298], ["C", "4e", 0.2638, 0.1539, 0.3862], ["C", "4e", 0.337, 0.0095, 0.3405], ["C", "4e", 0.3615, 0.2038, 0.93], ["C", "4e", 0.397, 0.6327, 0.1226], ["C", "4e", 0.4906, 0.0041, 0.6632], ["O", "4e", 0.1438, 0.4945, 0.1576], ["O", "4e", 0.1415, 0.7204, 0.6112], ["O", "4e", 0.3035, 0.0677, 0.9731], ["N", "4e", 0.4704, 0.7235, 0.5788], ["H", "4e", 0.131, 0.1659, 0.3904], ["H", "4e", 0.2613, 0.5952, 0.8044], ["H", "4e", 0.3979, 0.6213, 0.5483], ["H", "4e", 0.4294, 0.1172, 0.6975]], "relaxed_in": "r²SCAN+rVV10", "starting_structure": "a measured one from the Crystallography Open Database"}, "ground_state": {"method": "r²SCAN+rVV10", "program": "our DFT code", "energy_above_hull_meV_per_atom": 153, "magnetic_order": "none"}, "notes_on_the_results": {"notes": ["Charges from +3 to −1 were calculated, in a supercell of 120 atoms whose images lie 11.1 Å apart. There, at one mean-value k-point, away from Γ, VASP relaxed eleven defect structures with PBEsol, and then, with r²SCAN+rVV10, the best at each charge that the defect held. A relaxation stops, often at its first step in the second functional, once it is predicted to gain under 4 meV more in the first or 8 meV in the second, and that gain is counted. One that runs out of steps may have up to 50 meV left. The size correction (after Kumagai and Oba) uses a static permittivity of 4.3 to 4.7 by axis. Of two sites it is on the one that is lowest at a charge of +1, by 1.38 eV in PBEsol. Its other charges were started only there, and on another site its levels may differ. Of the four sites that H has, only three were calculated.", "VASP then ran HSE06 on three of the defect's structures and on the perfect cell, with the atoms held. Those are the states that were stable in r²SCAN or might become so, and the hybrid hasn't tested any other charge. The valence-band top is the perfect cell's highest level, moved by r²SCAN's step from its k-point to the true top, and the gap of 3.8 eV is HSE06's by our DFT code.", "As the Fermi level rises through the gap, the defect's charge goes from +1 to 0, then −1. (+1/0) lies 1.28 eV above the valence-band top and 2.50 eV below the conduction-band bottom. (0/−1) lies 2.93 eV above the valence-band top and 0.85 eV below the conduction-band bottom.", "Counting from the valence-band top, the study from r²SCAN+rVV10's energies, in the same gap, has (+1/0) at 0.98 eV; (0/−1) at 2.88 eV.", "At a charge of +1, one O atom nearby moves 1.8 Å towards the site, and then has 2 C at 1.45 Å, while one other O atom moves 1.5 Å. At a charge of 0, with one unpaired electron and 77% of the atoms' spin on one C, its nearest C (at first 1.08 Å away) moves about 0.05 Å outwards. At a charge of −1, its nearest C (at first 1.08 Å away) moves about 0.15 Å inwards.", "It didn't settle on every site, so a lower one may have been missed.", "HSE06 often makes so wide a gap too narrow, by a few tenths of an eV or, in the widest, by over 2 eV, so levels may lie further from one edge or both than is given, and one just inside the true gap may be missed.", "The remaining notes are on the crystal's structure and ground state.", "Its volume ends 5% smaller than in the measured structure from which it began."], "on_the_method": {"known_error": "This sort of defect wasn't checked systematically, but donors' levels deeper than 0.1 eV were 0.3 eV from measured ones on average, and anion vacancies' 0.5 eV."}}, "run_times": {"this_property": ["Our DFT code, r²SCAN single point, 2 runs (60 atoms): 10 s (18 k-points) and 18 s (60 k-points) on 16 vCPUs (AMD EPYC).", "Our DFT code, r²SCAN single point with band energies, 4 runs (60 atoms): from 11 s (24 k-points, bands at 4 k-points) to 26 s (18 k-points, bands at 48 k-points) on 16 vCPUs (AMD EPYC), summing to 69 s.", "Our DFT code, HSE06 single point with band energies (60 atoms, 18 k-points, bands at 4 k-points): 5.3 min on 32 vCPUs (AMD EPYC).", "Our DFT code, r²SCAN DFPT Γ-point phonons, permittivity and Born charges with their ground state (60 atoms, 18 k-points, further k-points of its own for the field's response): 2.7 min on 16 vCPUs (AMD EPYC).", "pydefect, finite-size charge corrections, 12 runs: 2 to 3 s each on 4 vCPUs (AMD EPYC), summing to 31 s.", "Its runs, timed or not, include those on the perfect crystal, and the semilocal search for the defect's structures."]}}